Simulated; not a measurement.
{"formula": "C30H22F10N2O4", "space_group": "P-1", "property": "relaxed structure and formation energy", "method": {"name": "r²SCAN+rVV10", "program": "dft", "known_error": "On molecular and organic crystals with hydrogen in our tests, none with a Hubbard U, it put 14 formation energies 0.1 eV per atom below their measured enthalpies, and made volumes 5% too small, on average. Its competing phases and elements may have used any of our builds. Put on one zero, their energies agreed within 0.13 meV per atom in nine of ten, but about one magnetic run in fifty ended in another state."}, "notes": ["The hull is built from a list of measured and predicted phases of these elements, in the same method. Most of those were relaxed by a learned potential and then loosely by DFT, which in a few left the potential's cell as it was.", "The formation energy leaves out zero-point energy, which matters with so much hydrogen, and in our tests those of compounds rich in N–H bonds lay 0.06 to 0.19 eV per atom below their measured enthalpies.", "The cohesive energy is relative to free atoms, and not to free molecules.", "An organic compound can lie far above the hull and still keep, since its bonds change only over high barriers.", "The groups are judged by their atoms' distances, and leave out bonds to metals.", "A label such as C1 counts that element's sites, in the structure's order.", "The formation energy is relative to graphite, H₂ molecules, O₂ molecules, N₂ molecules and F₂ molecules.", "Our list of phases has no other structure of this formula, so none was compared.", "In a crystal of molecules, the gap in r²SCAN+rVV10 was typically 35 to 45% narrower than by G₀W₀ in our tests."], "values": {"formation_energy_eV_per_atom": -0.443, "energy_above_hull_meV_per_atom": 320, "cohesive_energy_eV_per_atom": 5.04, "band_gap_eV": 2.78, "gap_is_direct": true, "least_direct_gap_eV": 2.78, "density_g_per_cm3": 1.67, "volume_Å3_per_atom": 9.7, "magnetic_order": "none", "covalent_groups_of_non_metals_per_formula_unit": {"C18H20N2O2": 1, "C6HF5O": 2}, "dimensions_of_bonding": 0, "is_polar": false, "nearest_neighbours_Å": {"H–O": 0.99, "H–N": 1.01, "C–H": 1.08, "C–O": 1.23, "C–F": 1.33, "C–C": 1.38}, "neighbours": {"C1": "1 O at 1.23 Å, 1 N at 1.34 Å (O–C–N 125°) and 1 C at 1.53 Å", "C2, C8 and C10": "1 H at 1.08 to 1.09 Å and 2 C at 1.39 to 1.40 Å (C–C–C 120 to 121°)", "C3": "2 C at 1.39 and 1.40 Å and 1 N at 1.41 Å", "C4, C7, C12, C13 and C14": "1 F at 1.33 to 1.34 Å and 2 C at 1.38 to 1.39 Å", "C5 and C15": "3 H at 1.09 Å and 1 C at 1.50 Å", "C6 and C11": "3 C at 1.39 to 1.50 Å", "C9": "1 O at 1.34 Å and 2 C at 1.39 Å", "H1, H2, H5, H6, H7, H8, H9, H10 and H11": "1 C at 1.08 to 1.09 Å", "H3": "1 N at 1.01 Å, facing 1 O at 2.15 Å (N–H···O 169°)", "H4": "1 O at 0.99 Å, facing 1 O at 1.69 Å (O–H···O 157°)", "O1": "1 C at 1.23 Å", "O2": "1 H at 0.99 Å and 1 C at 1.34 Å", "N": "1 H at 1.01 Å and 2 C at 1.34 and 1.41 Å (C–N–C 129°)", "F1, F2, F3, F4 and F5": "1 C at 1.33 to 1.34 Å"}, "lowest_mixture_of_other_formulas": [{"formula": "C", "share_of_atoms": 0.434}, {"formula": "NH4(HF)3F", "space_group": "R3c", "share_of_atoms": 0.265, "formation_energy_eV_per_atom": -1.365, "structure_is_from": "the Materials Project"}, {"formula": "(H3O)F", "space_group": "Pnma", "share_of_atoms": 0.221, "formation_energy_eV_per_atom": -1.363, "structure_is_from": "the Materials Project"}, {"formula": "NH4HF2", "space_group": "Pmna", "share_of_atoms": 0.059, "formation_energy_eV_per_atom": -1.183, "structure_is_from": "the Materials Project"}, {"formula": "CO2", "space_group": "Pa-3", "share_of_atoms": 0.022, "formation_energy_eV_per_atom": -1.384, "structure_is_from": "the Materials Project"}], "energy_above_that_mixture_meV_per_atom": 320}, "structure": {"cell": {"a": 6.904, "b": 7.102, "c": 13.941, "alpha": 92.09, "beta": 105.03, "gamma": 90.39}, "sites": [["C", "2i", 0.0243, 0.0131, 0.0566], ["C", "2i", 0.1574, 0.1549, 0.2694], ["C", "2i", 0.1723, 0.2559, 0.1877], ["C", "2i", 0.2116, 0.4882, 0.7586], ["C", "2i", 0.1996, 0.1327, 0.4525], ["C", "2i", 0.2167, 0.24, 0.3643], ["C", "2i", 0.2372, 0.6123, 0.6884], ["C", "2i", 0.247, 0.4411, 0.2], ["C", "2i", 0.2575, 0.5405, 0.8594], ["C", "2i", 0.2908, 0.4244, 0.3759], ["C", "2i", 0.3076, 0.5262, 0.2945], ["C", "2i", 0.3115, 0.7929, 0.7176], ["C", "2i", 0.3327, 0.7226, 0.8873], ["C", "2i", 0.3595, 0.8476, 0.8175], ["C", "2i", 0.3917, 0.723, 0.3098], ["H", "2i", 0.0963, 0.0133, 0.259], ["H", "2i", 0.0972, 0.0118, 0.4304], ["H", "2i", 0.1306, 0.2666, 0.0364], ["H", "2i", 0.1566, 0.3086, 0.8987], ["H", "2i", 0.1467, 0.2223, 0.5054], ["H", "2i", 0.2571, 0.5182, 0.1355], ["H", "2i", 0.3298, 0.8037, 0.3628], ["H", "2i", 0.3336, 0.4921, 0.4496], ["H", "2i", 0.3606, 0.7967, 0.2406], ["H", "2i", 0.3457, 0.0797, 0.4922], ["H", "2i", 0.4458, 0.2766, 0.6593], ["O", "2i", 0.0156, 0.11, 0.891], ["O", "2i", 0.2265, 0.4266, 0.9287], ["N", "2i", 0.1116, 0.1805, 0.0897], ["F", "2i", 0.1364, 0.3148, 0.7292], ["F", "2i", 0.1885, 0.5586, 0.5923], ["F", "2i", 0.3337, 0.9133, 0.6498], ["F", "2i", 0.3724, 0.7806, 0.9829], ["F", "2i", 0.4303, 1.0212, 0.8467]], "relaxed_in": "r²SCAN+rVV10", "before_relaxation": {"source": "a measured one from the Crystallography Open Database", "space_group": "P-1", "cell": {"a": 7.029, "b": 7.552, "c": 13.655, "alpha": 91.51, "beta": 101.94, "gamma": 92.89}, "sites": [["C", "2i", 0.0232, 0.0164, 0.0573], ["C", "2i", 0.1646, 0.163, 0.2691], ["C", "2i", 0.1729, 0.2537, 0.1829], ["C", "2i", 0.2054, 0.5015, 0.7504], ["C", "2i", 0.2187, 0.151, 0.4561], ["C", "2i", 0.2264, 0.2498, 0.3628], ["C", "2i", 0.2398, 0.6296, 0.6856], ["C", "2i", 0.2423, 0.4314, 0.1886], ["C", "2i", 0.2466, 0.5346, 0.8531], ["C", "2i", 0.2937, 0.4266, 0.3675], ["C", "2i", 0.3027, 0.5191, 0.2815], ["C", "2i", 0.3171, 0.7959, 0.7222], ["C", "2i", 0.3243, 0.7022, 0.8884], ["C", "2i", 0.3601, 0.8312, 0.824], ["C", "2i", 0.3751, 0.711, 0.2885], ["H", "2i", 0.1135, 0.0423, 0.2669], ["H", "2i", 0.1295, 0.0485, 0.4458], ["H", "2i", 0.1339, 0.2416, 0.0341], ["H", "2i", 0.162, 0.3159, 0.8886], ["H", "2i", 0.1943, 0.2239, 0.5104], ["H", "2i", 0.2489, 0.4879, 0.1271], ["H", "2i", 0.3209, 0.7722, 0.3379], ["H", "2i", 0.3335, 0.4914, 0.4305], ["H", "2i", 0.3413, 0.7724, 0.2272], ["H", "2i", 0.3428, 0.1067, 0.4849], ["H", "2i", 0.4876, 0.271, 0.6848], ["O", "2i", 0.0204, 0.0958, 0.8865], ["O", "2i", 0.2108, 0.4128, 0.9188], ["N", "2i", 0.1122, 0.1756, 0.085], ["F", "2i", 0.129, 0.34, 0.714], ["F", "2i", 0.1972, 0.5947, 0.5866], ["F", "2i", 0.3482, 0.9217, 0.659], ["F", "2i", 0.3626, 0.7399, 0.9877], ["F", "2i", 0.4365, 0.9915, 0.8608]]}}, "measured": ["Measured at 130 K: a = 7.029 Å, b = 7.552 Å, c = 13.655 Å, α = 91.51°, β = 101.94° and γ = 92.89° (Piotrkowska et al., CrystEngComm, 2007; COD 7203076). The relaxed volume is 6.8% smaller. In the measured cell, the relaxed fractional coordinates put the farthest atom 0.41 Å from its measured place."], "notes_on_the_results": {"notes": ["DFT reaches this structure both by itself and after a learned potential has taken the relaxation's first steps. No distortion of lower symmetry was looked for, except any that an order of spins or orbitals brings, so the crystal may be unstable against one.", "Its volume ends 7% smaller than in the measured structure from which it began. The calculation leaves out thermal and zero-point expansion.", "The strongest bonds, judged by their lengths, form separate C₁₈H₂₀O₂N₂ and C₆HOF₅ groups, and the shortest contact between those is H–O at 1.69 Å. Between atoms other than H it is O–O at 2.63 Å.", "No moments survive from a start with parallel spins.", "The band gap is direct, at the zone-boundary point k = (0.5, 0, 0). The valence bands are as high at the zone-boundary point k = (0.5, 0, −0.5), to within 0.01 eV. Here k is in the reciprocal axes of the conventional cell."]}, "run_times": {"relaxation_and_ground_state": ["The learned potential PET-MAD, first guess at the structure, which DFT may not use (68 atoms): 71 s on 4 vCPUs (AMD EPYC).", "r²SCAN+rVV10 single point, 2 runs (68 atoms, 18 k-points, spin-polarised): 16 to 18 s each on 16 vCPUs (AMD EPYC).", "r²SCAN+rVV10 relaxation, 5 runs (68 atoms): from 10 s (12 k-points, 2 steps) to 49 s (18 k-points, 15 steps) on 16 vCPUs (AMD EPYC), summing to 2.2 min.", "r²SCAN+rVV10 single point with band energies, 2 runs (68 atoms, 18 k-points): 34 s (bands at 96 k-points) and 41 s (bands at 57 k-points) on 16 vCPUs.", "Together these used 68 vCPU-minutes."]}}